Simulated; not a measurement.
{"formula": "AgHgUBr6", "space_group": "P-31c", "property": "orbital make-up of the electronic states", "method": {"name": "r²SCAN+rVV10, with Löwdin's projections of the states", "program": "our DFT code", "known_error": "In our tests on 61 crystals, our DFT code and VASP agreed within 0.05 eV on a centre and 1 point on a share nine times in ten, but another choice of orbitals often changes a share by 10 to 60% of itself, and typically moves a centre by 0.1 eV, or by 0.3 for an early metal's d and 0.7 for a metal's p."}, "notes": ["Our DFT code projects the states on free atoms' orbitals, made orthogonal by Löwdin's method, and our own script averages over energy, so counts and shares are approximate.", "A shell's centre is the mean energy of the middle 80% of its filled states, over all its element's atoms, and its marks are the means around their 10% and 90% points. Its count includes its share of the bonds, so a formally empty shell has one too.", "In reality the 5f states of U are much changed by spin–orbit coupling and by correlation, which are left out, so their figures are only a rough guide.", "The shares of the highest filled and the lowest empty state are means over any states that are degenerate with them. Those within 0.3 eV can differ, since a flatter band nearby can outweigh that state.", "The d shell of U is wide enough to take in part of the neighbours' states, so its weight in the filled states can be too high.", "These states are calculated without spin–orbit coupling, which would split Br 4p and Hg 5d, and could mix or swap the make-up of the band edges.", "The remaining notes are on the crystal's structure and ground state.", "A partly filled 5f shell has several states in r²SCAN, and a calculation can end in one that is up to 0.1 eV per atom above the lowest, with another gap and another ranking of the magnetic orders.", "The ground state's moments on uranium are the spins alone, without the orbital moments that spin–orbit coupling brings. The real moments on uranium, and their order, may be quite different, or they may vanish.", "r²SCAN puts the filled 5f levels of uranium too high and the empty ones too low, so the real gap may be much wider than r²SCAN's, as it was by 1.5 to 2 eV in our tests of three dioxides.", "r²SCAN+rVV10 can choose the wrong magnetic order, or give one to a crystal that really has none."], "caution": "Some of these results are doubtful; see the notes after them.", "values": {"filled_shells": {"Ag 4d": {"electrons_per_atom": 9.9, "centre_eV": -3.65, "lower_mark_eV": -4.8, "upper_mark_eV": -1.9}, "Hg 5d": {"electrons_per_atom": 10.0, "centre_eV": -7.31, "lower_mark_eV": -7.6, "upper_mark_eV": -6.3}, "U 6d": {"electrons_per_atom": 1.9, "centre_eV": null, "lower_mark_eV": null, "upper_mark_eV": -2.9}, "U 5f": {"electrons_per_atom": 3.1, "centre_eV": -0.3, "lower_mark_eV": -2.7, "upper_mark_eV": 0.0}, "Br 4p": {"electrons_per_atom": 5.4, "centre_eV": -3.59, "lower_mark_eV": -5.3, "upper_mark_eV": -2.2}}, "shares_within_0.3_eV_of_the_valence_band_top_percent": {"U 5f": 87, "Br 4p": 6, "U 6d": 1, "the rest": 5}, "shares_within_0.3_eV_of_the_conduction_band_bottom_percent": {"Br 4p": 23, "U 5f": 21, "U 6d": 7, "Ag 4d": 1, "the rest": 48}, "shares_of_the_highest_filled_state_percent": {"U 5f": 94, "Br 4p": 5, "the rest": 1}, "shares_of_the_lowest_empty_state_percent": {"Br 4p": 24, "U 6d": 15, "Ag 4d": 2, "U 5f": 1, "the rest": 58}}, "structure": {"cell": {"a": 7.004, "c": 13.062}, "sites": [["Ag", "2c", "1/3", "2/3", 0.25], ["Hg", "2b", 0, 0, 0], ["U", "2d", "2/3", "1/3", 0.25], ["Br", "12i", -0.0048, 0.3368, 0.622]], "relaxed_in": "r²SCAN+rVV10", "starting_structure": "a calculated one from the Alexandria database"}, "ground_state": {"method": "r²SCAN+rVV10", "program": "our DFT code", "energy_above_hull_meV_per_atom": 98, "magnetic_order": "antiferromagnetic"}, "notes_on_the_results": {"notes": ["Part of U 6d lies far down, among the s bands, which pull its lower mark down to −15.9 eV, and can pull its centre too, which comes out at −5.78 eV, so neither is given as a value.", "Energies are from the valence-band top, and states are counted down to −12 eV, or −17 for Hg 5d, U 6d and Br 4p. A shell may have gaps between its marks, so its centre is a mean and needn't be a level. Weight in a distant band can pull a mark far out, and the centre too.", "The rest of the states lies in shells that aren't named, such as most elements' outer s, or in no orbital, as between the atoms. At the conduction-band bottom it is so large that the named shells are a poor description. Most metals' empty p shells aren't projected on, so their neighbours' counts and shares take in part of that weight.", "The remaining notes are on the crystal's structure and ground state.", "The crystal's relaxation moved far from the starting structure.", "The crystal's strongest bonds, judged by their lengths, formed layers before its relaxation, and now form a three-dimensional network."]}, "run_times": {"this_property": ["Our DFT code, r²SCAN+rVV10 single point with density of states (36 atoms, 45 k-points, 200-point k-mesh for the density of states, spin-polarised): 27 min on 16 vCPUs (Intel Xeon)."]}}